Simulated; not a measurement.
{"formula": "MnGa2F6", "space_group": "C2/c", "property": "relaxed structure and formation energy", "method": {"name": "r²SCAN+U (U = 1.7 eV on Mn)", "program": "dft", "known_error": "On oxides and halides with a U in our tests, it missed measured formation enthalpies by 0.03 eV per atom and volumes by 1% on average. Its competing phases and elements may have used one too. Put on one zero, their energies agreed within 0.13 meV per atom in nine of ten, but about one magnetic run in fifty ended in another state."}, "notes": ["A learned potential took the relaxation's first steps, and DFT finished it. No distortion of lower symmetry was looked for, except any that an order of spins or orbitals brings, so the crystal may be unstable against one.", "The hull is built from a list of measured and predicted phases of these elements, in the same method. Most of those were relaxed by a learned potential and then loosely by DFT, which in a few left the potential's cell as it was.", "The energies of the metals with a U, and of O₂, F₂ and Cl₂, each have a shift that is fitted to measured formation enthalpies.", "In our tests on fluorides of Cr and Co, the method favoured the metal's higher valence by about 0.2 eV per metal atom, which bears on the energy above the hull.", "A label such as F1 counts that element's sites, in the structure's order.", "The formation energy is relative to Mn's fitted energy, α-Ga and F₂'s fitted energy.", "Our list of phases has no other structure of this formula, so none was compared.", "Its gap is called direct or indirect in the zone of the magnetic cell, which is twice as large as the crystal's primitive cell and folds its bands.", "In our tests on five chlorides and bromides, the gap in r²SCAN with a U was up to 1.5 eV too narrow. We have tested no fluoride, whose gap may be several eV too narrow.", "r²SCAN+U can choose the wrong magnetic order, or give one to a crystal that really has none."], "caution": "Some of these results are doubtful; see the notes after them.", "structure": {"cell": {"a": 10.929, "b": 7.982, "c": 6.862, "beta": 116.13}, "sites": [["Mn", "4e", 0, 0.2355, 0.25], ["Ga", "8f", 0.2125, 0.1708, 0.8358], ["F", "8f", 0.0713, 0.2527, 0.5903], ["F", "8f", 0.1428, 0.0415, 0.3032], ["F", "8f", 0.1608, 0.3851, 0.2614]], "relaxed_in": "r²SCAN+U (U = 1.7 eV on Mn)", "before_relaxation": {"source": "a calculated one from the Alexandria database", "space_group": "C2/c", "cell": {"a": 11.145, "b": 8.209, "c": 6.978, "beta": 116.45}, "sites": [["Mn", "4e", 0, 0.2285, 0.25], ["Ga", "8f", 0.2143, 0.1711, 0.8372], ["F", "8f", 0.0747, 0.2514, 0.5893], ["F", "8f", 0.1438, 0.0378, 0.3062], ["F", "8f", 0.1563, 0.3798, 0.2533]]}}, "values": {"formation_energy_eV_per_atom": -2.684, "energy_above_hull_meV_per_atom": 30, "band_gap_eV": 4.31, "gap_is_direct": true, "least_direct_gap_eV": 4.31, "density_g_per_cm3": 3.81, "volume_Å3_per_atom": 14.93, "magnetic_order": "antiferromagnetic", "kind_of_order_is_decided_in_this_method": true, "net_moment_μB_per_formula_unit": 0.0, "dimensions_of_bonding": 3, "is_polar": false, "nearest_neighbours_Å": {"Ga–F": 1.83, "Mn–F": 2.1}, "neighbours": {"Mn": "6 F (2 at 2.10, 2 at 2.11 and 2 at 2.12 Å) [MnF₆ octahedron, angles 82 to 111°]", "Ga": "3 F (2 at 1.83 and 1 at 1.84 Å) and 1 Ga at 2.39 Å [GaF₃, with angles of 94, 95 and 103°]", "F1": "1 Ga at 1.83 Å and 1 Mn at 2.12 Å (Ga–F–Mn 138°)", "F2": "1 Ga at 1.83 Å and 1 Mn at 2.11 Å (Ga–F–Mn 159°)", "F3": "1 Ga at 1.84 Å and 1 Mn at 2.10 Å (Ga–F–Mn 127°)"}, "shortest_distances_of_other_pairs_Å": {"Mn–Ga": 3.52}, "lowest_mixture_of_other_formulas": [{"formula": "GaF3", "space_group": "R-3c", "share_of_atoms": 0.593, "formation_energy_eV_per_atom": -2.918, "structure_is_from": "the Materials Project"}, {"formula": "MnF2", "space_group": "P4_2/mnm", "share_of_atoms": 0.333, "formation_energy_eV_per_atom": -2.953, "structure_is_from": "the Materials Project"}, {"formula": "Ga", "share_of_atoms": 0.074}], "energy_above_that_mixture_meV_per_atom": 30}, "notes_on_the_results": {"notes": ["In a separate calculation of its elastic constants at 0 K, a strain lowered the structure's energy, so it came out mechanically unstable. These values are for it undistorted.", "The relaxed crystal is itself among the listed phases, one from Alexandria.", "Occupations of the d shells' natural orbitals, out of 1 for each spin, with U = 1.7 eV on Mn: Mn, majority 1.00 × 3, 0.99 × 2 and minority 0.07, 0.06, 0.02 × 3."]}, "run_times": {"relaxation_and_ground_state": ["The learned potential PET-OMat, first guess at the structure, which DFT may not use (18 atoms): 12 s on 4 vCPUs (AMD EPYC).", "r²SCAN+U single point, 6 runs (18 atoms, spin-polarised): from 16 s (36 k-points, light settings) to 44 s (36 k-points) on 4 vCPUs, summing to 2.2 min.", "r²SCAN+U single point, 10 runs (spin-polarised): from 10 s (36 atoms, 24 k-points, light settings) to 36 s (36 atoms, 72 k-points) on 16 vCPUs (AMD EPYC), summing to 2.4 min.", "r²SCAN+U relaxation (18 atoms, 36 k-points, spin-polarised, 6 steps): 13 s on 16 vCPUs (AMD EPYC).", "r²SCAN+U single point with band energies, 2 runs (36 atoms, 72 k-points, spin-polarised): 39 s (bands at 24 k-points) and 56 s (bands at 53 k-points) on 16 vCPUs (AMD EPYC).", "Together these used 77 vCPU-minutes."]}}